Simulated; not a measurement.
{"formula": "Ti2InC", "space_group": "P6_3/mmc", "property": "the elastic constants, and the bulk, shear and Young's moduli", "method": {"name": "small strains, starting from the crystal as relaxed in BLYP", "program": "our DFT code", "run_in": "BLYP", "as_run": ["Our DFT code strained the relaxed crystal, in BLYP."], "in_general": "The cell is strained slightly along each independent direction, its atoms are relaxed, and the elastic constants are read from the stresses, in the ground state's own method and magnetic order. The moduli are Hill's means for a dense polycrystal at 0 K. They say how a perfect crystal gives at first, and nothing of when it yields or breaks. Our DFT code, VASP or ABINIT gives the forces and stresses, and our own scripts fit the constants to them. Outside our DFT code they also relax the atoms, and they correct VASP's stress for its cutoff."}, "notes": ["Our DFT code strained the relaxed crystal, in BLYP."], "structure": {"cell": {"a": 3.191, "c": 14.351}, "sites": [["Ti", "4f", "1/3", "2/3", 0.5774], ["In", "2c", "1/3", "2/3", 0.25], ["C", "2a", 0, 0, 0]], "relaxed_in": "BLYP", "starting_structure": "a calculated one from the Materials Project"}, "values": {"bulk_modulus_in_GPa": 113, "shear_modulus_in_GPa": 84, "Young's_modulus_in_GPa": 201}, "notes_on_the_results": {"notes": ["Elastic constants in GPa (atoms relaxed under strains of about 2%, x along a and y in the plane of a and b): C₁₁ = 252, C₁₂ = 60.3, C₁₃ = 45.7, C₃₃ = 212, C₄₄ = 69.7.", "A polycrystal, by Hill's mean: bulk modulus 113 GPa, shear modulus 83.6 GPa, Young's modulus 201 GPa, Poisson's ratio 0.20."]}, "run_times": {"this_calculation": ["Our DFT code, BLYP relaxation in a fixed cell for the elastic constants, 4 runs (8 atoms, 2,205 k-points): from 6 s (3 steps) to 72 s (5 steps) on 16 vCPUs, summing to 2.2 min."]}}